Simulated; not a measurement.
{"material": "amorphous Al₆₀Mg₃₃Si₇ oxide", "family": "amorphous high-κ oxides", "design": {"base": "Al", "second": "Mg", "second_percent": 33, "third": "Si", "third_percent": 7, "fourth": null, "fourth_percent": 0, "nitrogen": 0}, "nominal_atomic_percent": {"Al": 25.32, "Mg": 13.92, "O": 57.81, "Si": 2.95}, "method": "One cell of this glass, which learned potentials quenched from the melt and DFT then relaxed. One cell's values scatter about the glass's. Springs kept the hot anions from pairing. So fast a quench leaves more disorder than a real glass has, and the composition may really crystallise or unmix. VASP then calculated the cells in r²SCAN+rVV10 at one k-point, without spin. A cell counts as relaxed if no force is over 0.15 eV/Å. A learned potential proposes how the ions follow a strain or a field, and directions in which it slides are pinned. That can leave one cell's modulus a fifth too high. The moduli are Voigt's averages, an upper bound. Neighbours are counted within 1.32 times the cation's usual distance to its three nearest anions, and their means are over the cations. The mean bond length averages each kind of bond's median. The formation energy is from the elements' crystals and molecules, whose runs had their own cutoff and k-meshes, with no correction. The electrons' responses are plain r²SCAN's. The spectrum is of independent electrons on a finer mesh, with the empty bands raised by HSE06's shift. Tauc's line is fitted where α is 30,000 to 200,000 per cm, and no gap is given where it ends well below the cells' lowest transitions. The index is at 633 nm, from ε∞ in a finite field, with that spectrum's dispersion.", "check_against_measurements": {"summary": "Against measurements on dense films and bulk glasses of oxides and oxynitrides, this method's mean error, and its root-mean-square error in a change, were: density 1% low and 5% (45 cases); Young's modulus 18% low and 21% (29 cases); index 1% high and 3% (34 cases); dielectric constant κ 3% low and 37% (76 cases); Tauc gap 13% low and 23% (31 cases, and 1 with no value). Over amorphous materials of all sorts, they were 1% high and 2% for 50 bond lengths, and 1% high and 13% for 53 coordination numbers. No formation energy or thermal conductivity was compared.", "properties": {"density": {"bar": "met", "least_change_taken_as_resolved": "12%"}, "Young's modulus": {"bar": "missed, with an error in a change of 21% (23% among films), against a bar of 11% and 64% for predicting no change", "least_change_taken_as_resolved": "26%"}, "refractive index": {"bar": "missed, with an error in a change of 4.1% among films, against a bar of 3.5% and 19% for predicting no change", "least_change_taken_as_resolved": "7%"}, "dielectric constant κ": {"bar": "missed, with an error in a change of 37% (45% among films), against a bar of 15% and 90% for predicting no change", "least_change_taken_as_resolved": "57%"}, "Tauc gap": {"bar": "missed, with an error in a change of 23%, against a bar of 9% and 39% for predicting no change", "least_change_taken_as_resolved": "26%"}, "mean bond length": {"bar": "missed, with an error in a change of 2.7% among films, against a bar of 2% and 22% for predicting no change", "least_change_taken_as_resolved": "4%"}, "mean coordination number": {"bar": "missed, with an error in a change of 13% (15% among films), against a bar of 10% and 69% for predicting no change", "least_change_taken_as_resolved": "17%"}}}, "atoms_in_the_cell": {"Al": 26, "Mg": 14, "O": 59, "Si": 3}, "density_g_per_cm3": 2.963, "youngs_modulus_gpa": 118.086, "mean_coordination": 4.395, "mean_bond_length_angstrom": 1.856, "formation_energy_ev_per_atom": -3.11, "static_dielectric_constant": 7.907, "refractive_index": 1.648, "tauc_gap_ev": 5.151, "bulk_modulus_gpa": 95.253, "shear_modulus_gpa": 45.65, "electronic_dielectric_constant": 2.672, "hse06_gap_between_levels_at_gamma_ev": 4.558, "failures": [], "structure_from_the_learned_potential": {"cubic_cell_side_angstrom": 10.517, "positions_angstrom": {"Al": [[9.807, 10.113, 2.475], [1.752, 9.481, 0.566], [4.753, 5.394, 1.516], [1.088, 2.856, 6.809], [5.773, 8.922, 5.327], [4.877, 6.653, 6.649], [9.603, 1.929, 8.099], [8.79, 4.234, 5.823], [6.159, 8.624, 8.074], [8.197, 3.193, 10.43], [6.83, 5.625, 9.169], [8.738, 8.167, 0.374], [6.829, 10.064, 2.273], [2.525, 4.065, 0.622], [1.195, 6.433, 1.311], [6.259, 7.097, 3.385], [5.199, 2.951, 10.018], [6.033, 7.593, 0.279], [2.623, 4.943, 5.277], [0.286, 6.361, 6.804], [0.038, 8.453, 9.073], [2.568, 2.169, 9.376], [9.514, 7.253, 3.306], [2.539, 5.085, 8.141], [3.127, 10.274, 4.623], [0.24, 0.2, 5.637]], "Mg": [[8.712, 7.794, 6.14], [4.357, 1.874, 2.324], [7.669, 4.66, 2.75], [5.588, 4.319, 4.734], [3.648, 8.539, 2.097], [7.887, 0.334, 10.152], [1.534, 8.058, 4.709], [10.077, 5.358, 9.716], [0.244, 1.826, 0.877], [10.322, 4.245, 2.501], [8.658, 1.724, 3.786], [3.359, 8.301, 8.519], [4.968, 10.45, 10.341], [7.695, 0.268, 7.003]], "O": [[5.288, 2.513, 4.019], [2.994, 3.964, 9.382], [1.074, 1.886, 5.353], [8.324, 0.552, 2.136], [4.4, 3.543, 1.062], [3.283, 8.696, 3.957], [5.766, 7.134, 5.083], [10.244, 7.898, 7.464], [6.507, 8.973, 3.633], [7.272, 1.083, 5.117], [3.506, 6.468, 7.88], [9.336, 8.478, 2.059], [6.689, 10.216, 8.702], [1.819, 8.028, 1.559], [5.036, 8.451, 9.591], [4.262, 5.278, 5.641], [9.707, 0.495, 7.018], [0.81, 4.73, 0.64], [1.579, 6.309, 5.588], [6.316, 6.702, 7.813], [7.195, 8.974, 6.47], [8.304, 4.583, 9.331], [0.507, 10.489, 1.288], [8.737, 3.785, 1.442], [7.937, 6.52, 3.254], [7.045, 4.109, 6.205], [0.437, 2.428, 2.788], [2.362, 3.973, 6.739], [5.848, 3.935, 8.585], [5.514, 0.499, 1.752], [9.285, 9.443, 9.775], [5.199, 7.33, 1.885], [5.636, 5.729, 0.011], [0.211, 6.116, 2.775], [9.399, 1.946, 9.889], [2.252, 3.822, 3.978], [9.259, 5.857, 6.141], [10.327, 7.168, 10.423], [1.173, 1.953, 8.294], [5.788, 5.171, 2.986], [0.836, 5.507, 8.245], [5.41, 2.165, 6.631], [4.704, 8.546, 6.898], [8.799, 3.711, 4.14], [7.616, 7.065, 10.053], [6.747, 2.247, 10.475], [4.832, 0.074, 5.151], [10.054, 8.103, 4.709], [9.966, 0.232, 4.101], [4.214, 1.588, 9.418], [2.048, 2.331, 0.525], [1.756, 9.867, 5.663], [1.677, 9.017, 9.337], [2.797, 1.201, 3.566], [7.779, 2.131, 7.807], [3.359, 9.991, 0.807], [7.088, 9.044, 0.835], [9.911, 3.302, 6.906], [2.967, 5.615, 1.424]], "Si": [[1.641, 2.324, 3.85], [5.713, 1.474, 5.167], [6.542, 3.077, 7.379]]}}, "structure_relaxed_by_dft": {"cubic_cell_side_angstrom": 10.507, "positions_angstrom": {"Al": [[9.802, 10.099, 2.483], [1.752, 9.474, 0.563], [4.747, 5.39, 1.515], [1.084, 2.851, 6.802], [5.762, 8.911, 5.317], [4.871, 6.646, 6.647], [9.6, 1.923, 8.097], [8.78, 4.231, 5.821], [6.152, 8.615, 8.063], [8.189, 3.19, 10.417], [6.826, 5.619, 9.159], [8.731, 8.17, 0.372], [6.824, 10.057, 2.276], [2.516, 4.063, 0.624], [1.2, 6.431, 1.309], [6.253, 7.089, 3.38], [5.195, 2.95, 10.014], [6.033, 7.586, 0.279], [2.62, 4.938, 5.268], [0.284, 6.366, 6.796], [0.03, 8.464, 9.054], [2.566, 2.163, 9.372], [9.504, 7.244, 3.299], [2.53, 5.085, 8.135], [3.133, 10.26, 4.625], [0.241, 0.183, 5.644]], "Mg": [[8.696, 7.787, 6.12], [4.351, 1.879, 2.325], [7.654, 4.644, 2.75], [5.58, 4.318, 4.734], [3.66, 8.554, 2.087], [7.876, 0.338, 10.145], [1.54, 8.047, 4.683], [10.062, 5.362, 9.712], [0.24, 1.82, 0.881], [10.311, 4.242, 2.507], [8.668, 1.724, 3.791], [3.354, 8.305, 8.507], [4.977, 10.445, 10.321], [7.69, 0.266, 7.002]], "O": [[5.285, 2.516, 4.013], [2.983, 3.962, 9.377], [1.069, 1.876, 5.352], [8.322, 0.553, 2.138], [4.397, 3.542, 1.065], [3.299, 8.683, 3.951], [5.765, 7.122, 5.08], [10.22, 7.899, 7.45], [6.503, 8.959, 3.627], [7.277, 1.083, 5.114], [3.501, 6.469, 7.877], [9.324, 8.471, 2.054], [6.677, 10.207, 8.699], [1.827, 8.025, 1.562], [5.034, 8.435, 9.579], [4.256, 5.273, 5.642], [9.699, 0.487, 7.02], [0.806, 4.731, 0.638], [1.579, 6.309, 5.582], [6.316, 6.695, 7.805], [7.186, 8.972, 6.461], [8.295, 4.576, 9.316], [0.512, 10.477, 1.298], [8.731, 3.787, 1.437], [7.928, 6.507, 3.24], [7.037, 4.098, 6.199], [0.419, 2.416, 2.791], [2.351, 3.976, 6.731], [5.834, 3.93, 8.58], [5.5, 0.491, 1.763], [9.272, 9.449, 9.763], [5.197, 7.321, 1.881], [5.643, 5.716, 0.017], [0.211, 6.112, 2.769], [9.394, 1.948, 9.884], [2.245, 3.815, 3.967], [9.252, 5.854, 6.128], [10.325, 7.177, 10.408], [1.169, 1.952, 8.291], [5.774, 5.169, 2.989], [0.829, 5.513, 8.239], [5.401, 2.154, 6.625], [4.701, 8.541, 6.889], [8.794, 3.709, 4.136], [7.619, 7.053, 10.054], [6.741, 2.243, 10.47], [4.835, 0.07, 5.14], [10.05, 8.099, 4.698], [9.963, 0.226, 4.105], [4.214, 1.591, 9.414], [2.043, 2.331, 0.532], [1.762, 9.846, 5.659], [1.67, 9.018, 9.323], [2.793, 1.19, 3.561], [7.771, 2.119, 7.811], [3.364, 9.98, 0.775], [7.077, 9.044, 0.831], [9.896, 3.292, 6.895], [2.965, 5.614, 1.424]], "Si": [[1.632, 2.311, 3.849], [5.715, 1.471, 5.156], [6.534, 3.067, 7.377]]}}, "run_times": ["melt and quench on the learned potential PET-MAD-S 1.6 (with VASP's single points, to correct its pressure), 6 runs (97 to 102 atoms): 2,749 to 6,643 s each on 4 vCPUs (AMD EPYC, Intel Xeon).", "r²SCAN+rVV10 relaxation in VASP, 6 runs (97 to 102 atoms): 281 to 419 s each on 16 vCPUs (AMD EPYC).", "r²SCAN response to a field in VASP, 4 runs (97 to 102 atoms): 435 to 976 s each on 16 vCPUs (AMD EPYC, Intel Xeon).", "r²SCAN+rVV10 force constants in VASP, 4 runs (97 to 102 atoms): 394 to 580 s each on 16 vCPUs (AMD EPYC).", "r²SCAN+rVV10 elastic constants in VASP, 6 runs (97 to 102 atoms): 552 to 990 s each on 16 vCPUs (AMD EPYC, Intel Xeon).", "HSE06 levels in VASP, 4 runs (97 to 102 atoms): 69 to 147 s each on 16 vCPUs (AMD EPYC, Intel Xeon).", "r²SCAN optical spectrum in VASP, 4 runs (97 to 102 atoms): 422 to 724 s each on 16 vCPUs (AMD EPYC)."]}